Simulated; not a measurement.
{"formula": "Ag14AuTe", "space_group": "Amm2", "property": "orbital make-up of the electronic states", "method": {"name": "r²SCAN, with Löwdin's projections of the states", "program": "our DFT code", "known_error": "In our tests on 61 crystals, our DFT code and VASP agreed within 0.05 eV on a centre and 1 point on a share nine times in ten, but another choice of orbitals often changes a share by 10 to 60% of itself, and typically moves a centre by 0.1 eV, or by 0.3 for an early metal's d and 0.7 for a metal's p."}, "notes": ["Our DFT code projects the states on free atoms' orbitals, made orthogonal by Löwdin's method, and our own script averages over energy, so counts and shares are approximate.", "A shell's centre is the mean energy of the middle 80% of its filled states, over all its element's atoms, and its marks are the means around their 10% and 90% points. Its count includes its share of the bonds, so a formally empty shell has one too.", "Energies are from the Fermi level, and states are counted down to −12 eV, or −17 for Te 5s and Te 5p. A shell may have gaps between its marks, so its centre is a mean and needn't be a level. Weight in a distant band can pull a mark far out, and the centre too.", "Densities of states are of both spins, and are converged to about 5%, except beside narrow peaks and in dips. Those at the Fermi level are averaged over about 0.1 eV, so beside a steep edge they take in its tail.", "These states are calculated without spin–orbit coupling, which would split Au 5d and Te 5p."], "caution": "Some of these results are doubtful; see the notes after them.", "values": {"filled_shells": {"Ag 4d": {"electrons_per_atom": 9.9, "centre_eV": -4.75, "lower_mark_eV": -6.1, "upper_mark_eV": -3.4}, "Au 5d": {"electrons_per_atom": 9.7, "centre_eV": -4.54, "lower_mark_eV": -6.2, "upper_mark_eV": -3.1}, "Te 5s": {"electrons_per_atom": 1.9, "centre_eV": -12.14, "lower_mark_eV": -13.1, "upper_mark_eV": -3.5}, "Te 5p": {"electrons_per_atom": 4.5, "centre_eV": -4.5, "lower_mark_eV": -7.2, "upper_mark_eV": -1.0}}, "states_at_the_fermi_level_per_eV_per_atom": 0.28, "mean_states_per_eV_per_atom_in_ranges_from_the_fermi_level": {"−1.5 to 0 eV": 0.25, "−0.3 to 0 eV": 0.25, "0 to 0.3 eV": 0.26, "0 to 1.5 eV": 0.26}, "shares_at_the_fermi_level_percent": {"Ag 4d": 12, "Te 5p": 10, "Au 5d": 2, "Te 5s": 1, "the rest": 76}, "states_at_the_fermi_level_per_eV_per_atom_of_its_element": {"Ag 4d": 0.038, "Au 5d": 0.073, "Te 5s": 0.031, "Te 5p": 0.44}}, "structure": {"cell": {"a": 9.608, "b": 5.892, "c": 10.167}, "sites": [["Ag", "2a", 0, 0, 0], ["Ag", "2a", 0, 0, 0.5004], ["Ag", "4c", 0.2413, 0, 0.1645], ["Ag", "4c", 0.2479, 0, 0.6671], ["Ag", "4d", 0, 0.2491, 0.75], ["Ag", "4e", 0.5, 0.2487, 0.0804], ["Ag", "8f", 0.2421, 0.2457, 0.9186], ["Au", "2b", 0.5, 0, 0.83], ["Te", "2b", 0.5, 0, 0.3304]], "relaxed_in": "r²SCAN", "starting_structure": "a calculated one from the Alexandria database"}, "ground_state": {"method": "r²SCAN", "program": "our DFT code", "energy_above_hull_meV_per_atom": 63, "magnetic_order": "none"}, "notes_on_the_results": {"notes": ["Within 1.5 eV of the Fermi level the density of states, per eV and atom and averaged over about 0.1 eV, is highest (0.32) at −0.50 eV. Within 1.5 eV of the Fermi level it is lowest (0.21) at the upper end of that range.", "The rest of the states lies in shells that aren't named, such as most elements' outer s, or in no orbital, as between the atoms. At the Fermi level it is so large that the named shells are a poor description. Most metals' empty p shells aren't projected on, so their neighbours' counts and shares take in part of that weight."]}, "run_times": {"this_property": ["Our DFT code, r²SCAN single point with density of states (16 atoms, 196 k-points, 1,183-point k-mesh for the density of states): 2.2 min on 16 vCPUs (Intel Xeon)."]}}